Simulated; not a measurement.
{"formula": "ScPO4", "space_group": "I4_1/amd", "property": "the electronic and static permittivities, Born charges and optical vibrations at Γ", "method": {"name": "the dielectric response, starting from the crystal as relaxed in HSE06+D3", "program": "our DFT code", "run_in": "HSE06+D3", "as_run": ["Our DFT code calculated the response to a field and the vibrations at Γ by perturbation theory in HSE06+D3, for the relaxed crystal. The force constants come from a coarser k-mesh than usual, and are corrected by the change that r²SCAN shows between the two."], "by_quantity": ["birefringence: HSE06+D3, of the electrons alone, at long wavelengths; in size", "refractive index: HSE06+D3, of the electrons alone, at long wavelengths"], "in_general": "Perturbation theory gives the electronic permittivity and, except in most magnets, the Born charges. Where it can't take the ground state's functional, another stands in. Harmonic vibrations give the ions' part. Against measurements, r²SCAN's electronic permittivity was typically 5% off (HSE06's 2%), at worst 31% high or 66% low, and the top frequency 3%. Across 120 crystals, r²SCAN's static permittivity was typically 4% off below 20, and 21% above. Our DFT code gives the electrons' response and force constants. A repeat uses VASP. Our own scripts take slopes where runs give only forces or Berry phases, impose symmetry and sum rules, find the modes, and apply Gonze and Lee's formulas."}, "notes": ["Our DFT code calculated the response to a field and the vibrations at Γ by perturbation theory in HSE06+D3, for the relaxed crystal. The force constants come from a coarser k-mesh than usual, and are corrected by the change that r²SCAN shows between the two."], "values": {"electronic_permittivity": 3.34, "static_permittivity": 10.3, "refractive_index": 1.828, "birefringence": 0.113, "lowest_optical_vibration_at_Γ_in_cm⁻¹": 122, "highest_vibration_at_Γ_without_the_longitudinal_shift_in_cm⁻¹": 1116, "highest_vibration_at_Γ_with_the_longitudinal_shift_in_cm⁻¹": 1240}, "structure": {"origin_choice": 2, "cell": {"a": 6.541, "c": 5.758}, "sites": [["Sc", "4a", 0, 0.75, 0.125], ["P", "4b", 0, 0.25, 0.375], ["O", "16h", 0, 0.0693, 0.2062]], "relaxed_in": "HSE06+D3", "starting_structure": "a measured one from the Crystallography Open Database"}, "notes_on_the_results": {"notes": ["Electronic permittivity ε∞, with the ions held: 3.20 in the plane of a and b and 3.62 along c, with a mean of 3.34. Well below the gap and above the vibrations, the mean gives a refractive index of 1.828, and the birefringence is 0.113, with the higher index for a field along c.", "Born charges in e, as means over directions: Sc +3.96, P +3.86 (principal values +3.49, +3.49 and +4.59), O −1.95 (principal values −2.94, −1.86 and −1.07).", "Static permittivity, with the ions free and the cell held: 9.44 in the plane of a and b and 12.0 along c, with a mean of 10.3. Of the 6.96 that the ions add to the mean, 3.16 comes from the vibration at 284 cm⁻¹ (kinetic energy 64% Sc and 30% O), 2.48 from that at 331 cm⁻¹ (60% Sc and 40% O) and 0.59 from that at 1022 cm⁻¹ (60% O and 40% P). The polar vibrations' mean frequency, weighted by what each adds and taken over inverse squares, is 326 cm⁻¹.", "Optical vibrations at Γ, without the longitudinal shift, run from 122 to 1116 cm⁻¹, and number 33. The lowest one's kinetic energy is 100% O, and the highest one's 62% O and 38% P. With the field that a long polar wave brings, the highest frequency in any direction is 1240 cm⁻¹, and that vibration's kinetic energy is 53% O and 46% P."]}, "run_times": {"this_calculation": ["Our DFT code, HSE06+D3 DFPT Γ-point phonons with their ground state (12 atoms, 4×4×4 k-mesh): 2.1 min on 16 vCPUs (Intel Xeon).", "Our DFT code, r²SCAN DFPT Γ-point phonons with their ground state, 2 runs (12 atoms): 21 s (72 k-points) and 22 s (4×4×4 k-mesh) on 16 vCPUs (Intel Xeon).", "Our DFT code, HSE06 single point (12 atoms, 3×3×3 k-mesh): 12 s on 16 vCPUs (Intel Xeon).", "Our DFT code, HSE06 DFPT permittivity and Born charges with their ground state (12 atoms, 3×3×3 k-mesh, 4×4×4 k-mesh for the field's response in a reduced basis, 384-point k-mesh for the sum of the electric susceptibility, 3×3×3 k-mesh for the exact exchange in that response): 8.7 min on 16 vCPUs (Intel Xeon).", "Together these used 3.1 vCPU-hours."]}}